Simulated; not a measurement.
{"formula": "Ta2MoS6", "space_group": "C2/m", "property": "optical response and colour of a metal", "method": {"name": "r²SCAN+rVV10", "program": "dft", "known_error": "In our tests on 21 metals, its reflectance near 633 nm missed the measured one by 4 percentage points in the median, but by 19 to 28 in copper, TiN and AuAl₂, and in an earlier test by 38 in VN."}, "notes": ["The spectrum is that of independent particles, without local fields or spin–orbit coupling. The free electrons' damping isn't calculated, but taken as 0.1 eV. The transitions between bands are smeared by 0.1 eV, and their lifetimes, which would smooth peaks and dips, are left out.", "A reflectance is a flat surface's at normal incidence, and the colour is that of its mirror reflection in daylight. They and ε are means over polarisations. The film is free-standing and has that mean ε, and the sunlight is AM1.5G. The sphere is far smaller than the wavelength, and a value for a range is a mean over photon energy.", "Local fields would change ε most for light polarised perpendicular to its layers.", "The lowest plasmon is taken as the first energy at which ε₁ rises through zero with an ε₂ under 2, or under 5 if that zero is sharp. The strongest peak of energy loss can lie far higher. Over 8 eV ε₁ often grazes zero, so the plasmon can be many eV wide, and another zero could have counted. Its energy hasn't been tested against measurement."], "structure": {"cell": {"a": 15.617, "b": 3.367, "c": 7.124, "beta": 109.67}, "sites": [["Ta", "4i", 0.35, 0, 0.7008], ["Mo", "2a", 0, 0, 0], ["S", "4i", 0.1681, 0, 0.0736], ["S", "4i", 0.1722, 0, 0.5663], ["S", "4i", 0.4925, 0, 0.2463]], "relaxed_in": "r²SCAN+rVV10", "starting_structure": "a calculated one from the Alexandria database"}, "values": {"unscreened_plasma_energy_of_free_electrons_eV": 1.54, "least_unscreened_plasma_energy_over_polarisations_eV": 0.87, "polarisation_of_plasmon_and_onset": "in the direction in which the crystal conducts best", "lowest_plasmon_eV": 21.77, "interband_onset_eV": null, "reflectance_percent": {"450 nm": 40, "550 nm": 41, "633 nm": 35, "650 nm": 34}, "permittivity_at_633_nm": {"ε1": 13, "ε2": 7.4}, "interband_ε2": {"0.5 eV": 9.9, "0.75 eV": 5.7, "1 eV": 6.9, "1.25 eV": 6.8, "1.5 eV": 6.3, "2 eV": 8.4, "3 eV": 4.9, "5 eV": 9.6}, "colour_CIELAB": {"L*": 69, "a*": -5, "b*": 0, "C*": 5}, "sunlight_absorbed_by_an_opaque_piece_percent": 64, "daylight_through_a_10_nm_film_percent": 32, "width_of_hyperbolic_range_eV": 0.3, "absorption_of_a_small_sphere_in_water_um2_per_um3": {"400 to 700 nm": 13, "700 to 1350 nm": 4.8}, "mean_interband_ε2_from_800_to_2500_nm": 6.6}, "ground_state": {"method": "r²SCAN+rVV10", "program": "dft", "energy_above_hull_meV_per_atom": 63, "magnetic_order": "none"}, "notes_on_the_results": {"notes": ["The free electrons' plasma energy is 1.54 eV (2.3 along b, 1.0 at 31° from c and 0.9 at 11° from a). The plasmon is given for light polarised in the direction in which the crystal conducts best. That polarisation's ε₁ first rises through zero at 1.00 eV, but with an ε₂ of 6.7 that is too damped to count as a plasmon. The lowest zero that is sharp, or has little loss, is the plasmon at 21.77 eV.", "Up to 8 eV, the mean ε₂ of the transitions between bands has local peaks of 15 at 2.4 eV and 11 at 5.7 eV. For light polarised in the direction in which the crystal conducts best, the ε₂ of the transitions between bands is already over 1 at 0.3 eV, the lowest energy that is looked at, so no onset is given. A clear window, in which it stays under 1 just above the plasmon, is looked for only where the plasmon lies under 5 eV.", "At 633 nm, by axis, ε is 8.4 + 2.7i at 29° from a, 11 + 10i along b and 20 + 9.6i at 48° from c. Depending on the polarisation, the reflectance runs from 25 to 43%, a contrast of 18 points.", "Between 0.5 and 5 eV, a small sphere of it in water absorbs with its most prominent peak at 3.04 eV, where its cross-section for each volume is 29 μm² per μm³ and ε is −1.9 + 6.7i for the polarisation that absorbs most. The sphere's plasmon needs ε₁ near −3.5 and a small ε₂.", "From 0.48 eV to 0.78 eV the crystal is hyperbolic: ε₁ is negative for one polarisation and positive for another, and in both larger in size than ε₂. The loss matters least at 0.60 eV, where ε is −28 + 11i along b and 7.2 + 2.9i at 28° from a. Its lower end is set by the positive ε₁, and just beyond it ε is 4.1 + 4.3i at 25° from a. Its upper end is set by the negative ε₁, and just beyond it ε is −8.6 + 8.7i along b.", "The remaining notes are on the crystal's structure and ground state.", "Another structure of this formula, one from the Materials Project in space group Cm, lies 47 meV per atom below the crystal."]}, "run_times": {"this_property": ["r²SCAN+rVV10 single point with independent-particle optics (9 atoms, 405 k-points, 107 bands, k·p interpolation between the k-points): 24 s on 16 vCPUs (AMD EPYC)."]}}